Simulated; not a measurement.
{"formula": "SrS2O7", "space_group": "P-1", "property": "Seebeck coefficient against doping and temperature", "of": {"carriers": "holes"}, "method": {"name": "Boltzmann equation at a constant relaxation time, on HSE06's bands with spin–orbit coupling, as our own script fitted them to its levels and r²SCAN's", "program": "The DFT code and BoltzTraP2 26.3.1", "known_error": "In our only tests with gaps over 1 eV in r²SCAN, on three oxides and TiCoSb, whose gaps reach 2.2 eV, it fell short of all 14 measured coefficients, typically by a third. Our checks add no k-points between the lines that a note describes, so a value can occasionally be off by several times what they show, above all where many bands cross near an edge, as in a supercell."}, "notes": ["Each mass is that of one parabolic band with as many holes and the same conductivity or Seebeck coefficient.", "The values without an axis are for grains of all orientations side by side. In so low a symmetry the axes are the conductivity's principal ones, which are found anew at each doping and temperature.", "While one sign of carrier conducts, the coefficient depends on how the relaxation time changes with energy, and not on its length. The second set of values has scattering in proportion to the density of states, which in doped crystals missed measurements by more, nearly always falling short, and sometimes had the wrong sign.", "Doping only moves the Fermi level in the static crystal's bands, which is crude at 10²¹ per cm³. Phonon drag and polarons are left out, and whether the crystal can be so doped or so heated isn't calculated.", "The remaining notes are on the crystal's structure and ground state.", "The gap in r²SCAN is typically 20 to 30% too narrow, by our tests."], "caution": "Some of these results are doubtful; see the notes after them.", "structure": {"cell": {"a": 5.542, "b": 7.751, "c": 9.45, "alpha": 93.94, "beta": 97.18, "gamma": 109.27}, "sites": [["Sr", "1a", 0, 0, 0], ["Sr", "1h", 0.5, 0.5, 0.5], ["S", "2i", 0.0018, 0.6485, 0.2661], ["S", "2i", 0.3262, 0.7289, 0.8148], ["O", "2i", 0.0764, 0.7949, 0.1769], ["O", "2i", 0.1439, 0.3187, 0.6245], ["O", "2i", 0.122, 0.8065, 0.8165], ["O", "2i", 0.2072, 0.5814, 0.3176], ["O", "2i", 0.2034, 0.5169, 0.8519], ["O", "2i", 0.407, 0.7169, 0.6756], ["O", "2i", 0.4637, 0.1958, 0.0665]], "relaxed_in": "r²SCAN", "starting_structure": "a guess, made by putting other elements into another crystal's structure, and relaxing or resizing it with learned potentials"}, "values": {"net_doping_per_cm3": [1e+18, 1e+19, 1e+20, 1e+21], "seebeck_coefficient_microvolt_per_K": {"300 K": [792, 594, 395, 196], "600 K": [834, 635, 437, 237], "900 K": [853, 654, 456, 256]}, "seebeck_coefficient_with_scattering_by_density_of_states_microvolt_per_K": {"300 K": [780, 581, 383, 187], "600 K": [846, 648, 450, 253], "900 K": [875, 677, 478, 280]}, "seebeck_coefficient_by_axis_microvolt_per_K": {"best conducting": {"300 K": [796, 597, 399, 199], "600 K": [839, 640, 442, 242], "900 K": [858, 660, 461, 261]}, "second": {"300 K": [767, 569, 370, 168], "600 K": [805, 607, 408, 208], "900 K": [831, 632, 434, 234]}, "third": {"300 K": [864, 665, 466, 263], "600 K": [867, 668, 469, 265], "900 K": [864, 665, 466, 262]}}, "conductivity_over_relaxation_time_1e18_per_ohm_m_s": {"300 K": [0.0011, 0.011, 0.11, 0.99], "600 K": [0.00065, 0.0065, 0.064, 0.6], "900 K": [0.00047, 0.0047, 0.047, 0.44]}, "conductivity_over_relaxation_time_by_axis_1e18_per_ohm_m_s": {"best conducting": {"300 K": [0.002, 0.02, 0.2, 1.8], "600 K": [0.0012, 0.012, 0.12, 1.1], "900 K": [0.00091, 0.0091, 0.09, 0.86]}, "second": {"300 K": [0.001, 0.01, 0.1, 0.88], "600 K": [0.00049, 0.0049, 0.048, 0.44], "900 K": [0.00031, 0.0031, 0.031, 0.29]}, "third": {"300 K": [0.00026, 0.0026, 0.026, 0.26], "600 K": [0.00023, 0.0023, 0.023, 0.23], "900 K": [0.00019, 0.0019, 0.018, 0.18]}}, "fermi_level_below_the_valence_band_top_eV": {"300 K": [-0.2, -0.14, -0.08, -0.01], "600 K": [-0.44, -0.32, -0.2, -0.07], "900 K": [-0.68, -0.51, -0.33, -0.14]}, "conductivity_mass_in_electron_masses": {"300 K": [26, 26, 26, 28], "600 K": [44, 44, 44, 47], "900 K": [60, 60, 61, 64]}, "seebeck_mass_in_electron_masses": {"300 K": [10, 10, 10, 9.2], "600 K": [7.0, 7.0, 6.9, 6.5], "900 K": [5.4, 5.4, 5.4, 5.1]}, "highest_power_factor_over_relaxation_time_1e10_W_per_m_K2_s": {"300 K": 3.8, "600 K": 3.4, "900 K": 2.9}, "doping_at_that_power_factor_per_cm3": {"300 K": 1e+21, "600 K": 1e+21, "900 K": 1e+21}, "seebeck_coefficient_at_that_power_factor_microvolt_per_K": {"300 K": 196, "600 K": 237, "900 K": 256}, "gap_of_these_bands_eV": 7.42}, "ground_state": {"method": "r²SCAN", "program": "dft", "energy_above_hull_meV_per_atom": 16, "magnetic_order": "none"}, "notes_on_the_results": {"notes": ["The holes are so heavy that they may hop rather than move in bands, which the calculation assumes.", "The bands are r²SCAN's, corrected by a fit to HSE06's own levels at 37 k-points. Near the edges the fit misses a point that is left out of it by about 2 meV, on average.", "The bands have a gap of 7.42 eV, against a gap of 6.36 eV in r²SCAN with spin–orbit coupling.", "Within 0.3 eV of their top, the valence bands have maxima at the zone-boundary point k = (0, 0.5, 0) (one valley), at Γ (one valley, 0.03 eV lower) and at Γ (one valley, 0.10 eV lower). Here k is in the reciprocal axes of the conventional cell. Valleys with a barrier of under 15 meV between them count as one. Where two bands cross, the interpolation can make the crossing look like a valley.", "The sums count the calculated bands' states within 1.2 eV of the band edges, with BoltzTraP2's limit on the Fermi function's argument (fd._FD_XMAX) set to 60. For the second set, our script finds the mean squared velocity at each energy in bins of 0.005 meV, on up to eight randomly shifted k-meshes.", "BoltzTraP2 interpolated the bands from 962 k-points that symmetry leaves distinct, and misses further points near the edges by about 1 meV. The crystal's lattice planes lie up to 9.3 Å apart, so each k-point near a band edge was put on a line of 16 across the zone, at right angles to those planes. As a check, the sums were repeated with lines of half as many, and with a Fourier series that is smoother from one line to the next, each time with other random shifts. That changes the given tables of Seebeck coefficients and conductivities by 2% or less, with a coefficient's size taken as at least 86 μV/K and at most 500.", "The highest power factor is sought among the dopings of 10¹⁷ to 10²¹ per cm³ that give the coefficient the carriers' own sign, and leave the Fermi level within 0.5 eV of the gap. At 300, 600 and 900 K it is still rising at one of those limits."]}, "run_times": {"this_property": ["r²SCAN+SOC single point with band energies, 5 runs (20 atoms, 24 k-points): from 17 s (bands at 7 k-points) to 71 s (bands at 104 k-points) on 16 vCPUs (AMD EPYC), summing to 2.5 min.", "Gaussian-process model of a hybrid's correction to the bands, 3 runs: 1 to 2 s each on 4 vCPUs (AMD EPYC), summing to 5 s.", "HSE06+SOC single point with band energies, 2 runs (20 atoms, 12 k-points, light settings): 68 s (bands at 12 k-points) and 2.5 min (bands at 18 k-points) on 16 vCPUs (AMD EPYC).", "r²SCAN+SOC single point with band energies, 8 runs (20 atoms, 24 k-points): from 75 s (bands at 103 k-points) to 7.0 min (bands at 104 k-points) on 16 vCPUs (Intel Xeon), summing to 26 min.", "BoltzTraP2, band interpolation and Boltzmann transport, 3 runs (20 atoms, 14 bands): from 39 s to 44 s (both of those: 962 irreducible k-points) on 4 vCPUs (AMD EPYC), summing to 2.0 min.", "BoltzTraP2, band interpolation and search for valleys (20 atoms, 14 bands, 141 irreducible k-points): 5 s on 4 vCPUs (AMD EPYC).", "Together these used 8.8 vCPU-hours."]}}